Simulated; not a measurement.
{"formula": "Ti3IrGa2", "space_group": "P4/mmm", "property": "Bader charges", "method": {"name": "r²SCAN, with Bader's analysis of the density", "program": "our DFT code", "known_error": "In our tests on over 100 crystals, our DFT code's and VASP's mean charges of an element differed by 0.01 e in the median, and by about 0.3 e at most, in perchlorates, where our DFT code's match a calculation with all the electrons."}, "notes": ["Sites are numbered by element in the order of the structure's list, and are given only where an element's atoms differ by 0.05 e or more.", "A Bader charge is not an oxidation state: in a salt it's usually smaller, and in an alloy it also counts how the atoms share the space.", "Our own script averages the atoms' charges, and gives any maximum of the density on a bond between two like atoms of a non-metal or metalloid to those atoms.", "Electrons between the atoms, as in an electride, count as an atom's unless the density has a maximum there.", "The values leave out spin–orbit coupling."], "caution": "The crystal's structure or ground state is in some doubt; see the notes after the results.", "values": {"mean_charges_e": {"Ti": 1.18, "Ir": -1.8, "Ga": -0.87}, "charges_of_unlike_sites_e": {"Ti1": 0.99, "Ti2": 1.28}, "mean_basin_volumes_Å3": {"Ti": 10.8, "Ir": 22.7, "Ga": 18.6}}, "structure": {"cell": {"a": 3.314, "c": 8.406}, "sites": [["Ti", "1a", 0, 0, 0], ["Ti", "2g", 0, 0, 0.3365], ["Ir", "1d", 0.5, 0.5, 0.5], ["Ga", "2h", 0.5, 0.5, 0.1734]], "relaxed_in": "r²SCAN", "starting_structure": "a calculated one from the Alexandria database"}, "ground_state": {"method": "r²SCAN", "program": "our DFT code", "energy_above_hull_meV_per_atom": 106, "magnetic_order": "ferrimagnetic", "kind_of_order_is_decided_in_this_method": false}, "notes_on_the_results": {"notes": ["The remaining notes are on the crystal's structure and ground state.", "DFT often gives a metal weak moments that the real one lacks, so this one's may not be real."]}, "run_times": {"this_property": ["Our DFT code, r²SCAN single point with Bader charges (6 atoms, 972 k-points, spin-polarised): 75 s on 4 vCPUs (Intel Xeon)."]}}